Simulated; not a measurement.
{"formula": "Ca2MoN3", "space_group": "P-1", "property": "lattice thermal conductivity", "of": {"temperature_K": 600}, "method": {"name": "the phonons' Boltzmann equation with three-phonon, four-phonon and isotope scattering, and wave-like tunnelling between branches, on forces from r²SCAN", "program": "The DFT code, phono3py 4.13 and FourPhonon 1.3, with our own scripts for the force constants", "known_error": "In our test of r²SCAN near 300 K on 7 crystals with such strongly damped phonons, it was typically a factor of 1.4 from the measured value, and mostly too low."}, "notes": ["The crystal is taken as perfectly ordered, and any mixing of its elements on one kind of site, as in a solid solution, would usually lower the conductivity, and greatly if their masses differ widely.", "The conductivity is a mean over directions, for the perfect lattice as it is at 0 K, whether or not that survives to this temperature.", "The force constants were fitted to the forces in 142 randomly displaced supercells, with Born charges found by perturbation theory with r²SCAN.", "The strongest bonds set the cubic forces' share, which says little of a loosely held atom.", "The carriers' medians are weighted by the heat that each mode carries, and that of the free path needn't be the product of the other two. These medians follow whichever modes still carry the heat, so more scattering can raise them.", "Branches are counted from the lowest at each wavevector.", "The phonons' mesh has 729 wavevectors, and a listed mode's share of the heat is that of all its equivalent wavevectors together. The modes nearest Γ also stand for the longer waves that the mesh misses, so their shares, and those of the lowest frequencies, depend on the mesh. The four-phonon rates are sampled at random, so the lifetime and share of a mode that is scattered mostly that way can be far off.", "Tunnelling between branches is in the conductivity, and is left out of the shares of the heat and of the medians.", "An element's sites are numbered in the order in which the structure lists them.", "Wavevectors q are in the reciprocal axes of the conventional cell.", "The remaining notes are on the crystal's structure and ground state.", "The gap in r²SCAN is typically 20 to 30% too narrow, by our tests."], "caution": "Some of these results are doubtful; see the notes after them.", "values": {"conductivity_W_per_m_K": 2.1, "conductivity_by_axis_W_per_m_K": {"a": 1.7, "b": 2.2, "c": 2.0}, "principal_conductivities_W_per_m_K": [1.6, 2.1, 2.5], "isotopically_pure_conductivity_W_per_m_K": 2.1, "conductivity_in_100_nm_grains_W_per_m_K": 1.8, "conductivity_by_axis_within_one_100_nm_grain_W_per_m_K": {"a": 1.5, "b": 1.9, "c": 1.9}, "frequency_below_which_heat_is_carried_in_100_nm_grains_cm-1": {"50%": 80, "90%": 376}, "percent_of_heat_by_the_lowest_three_branches_in_100_nm_grains": 65, "lattice_thermal_diffusivity_mm2_per_s": 0.8, "isochoric_heat_capacity_MJ_per_m3_K": 2.56, "heat_carriers": {"median_free_path_nm": 7.1, "median_speed_km_per_s": 3.3, "median_lifetime_ps": 2.0, "percent_of_heat_capacity_that_carries_half_the_heat": 0.89}, "frequency_below_which_heat_is_carried_cm-1": {"50%": 70, "90%": 339}, "percent_of_heat_by_frequency_cm-1": {"0 to 100": 67, "100 to 200": 15, "200 to 300": 6, "300 to 400": 4, "400 to 500": 1, "500 to 600": 0, "600 to 700": 1, "700 to 800": 2, "over 800": 5}, "percent_of_heat_by_branch": {"1": 17, "2": 29, "3": 24, "4": 3, "5": 2, "6": 2, "7 to 36": 24}, "modes_that_carry_the_most_heat": [{"branch": 3, "at": "q = (0, 1/9, 0)", "equivalent_wavevectors": 2, "frequency_cm-1": 50, "speed_km_per_s": 6.9, "lifetime_ps": 7.7, "percent_of_heat": 2.9}, {"branch": 3, "at": "q = (0, 0, 1/9)", "equivalent_wavevectors": 2, "frequency_cm-1": 40, "speed_km_per_s": 6.5, "lifetime_ps": 7.1, "percent_of_heat": 2.1}, {"branch": 3, "at": "q = (1/9, 0, 0)", "equivalent_wavevectors": 2, "frequency_cm-1": 47, "speed_km_per_s": 6.2, "lifetime_ps": 6.8, "percent_of_heat": 2.0}, {"branch": 2, "at": "q = (1/9, 0, 0)", "equivalent_wavevectors": 2, "frequency_cm-1": 24, "speed_km_per_s": 3.7, "lifetime_ps": 18, "percent_of_heat": 1.9}, {"branch": 3, "at": "q = (1/9, 1/9, 0)", "equivalent_wavevectors": 2, "frequency_cm-1": 50, "speed_km_per_s": 6.3, "lifetime_ps": 6.3, "percent_of_heat": 1.9}, {"branch": 2, "at": "q = (0, 1/9, 0)", "equivalent_wavevectors": 2, "frequency_cm-1": 25, "speed_km_per_s": 3.6, "lifetime_ps": 18, "percent_of_heat": 1.9}, {"branch": 3, "at": "q = (1/9, 0, 1/9)", "equivalent_wavevectors": 2, "frequency_cm-1": 51, "speed_km_per_s": 6.0, "lifetime_ps": 7.0, "percent_of_heat": 1.9}, {"branch": 2, "at": "q = (1/9, 1/9, 1/9)", "equivalent_wavevectors": 2, "frequency_cm-1": 30, "speed_km_per_s": 3.7, "lifetime_ps": 14, "percent_of_heat": 1.6}], "heat_capacity_weighted_anharmonic_linewidth_percent_of_frequency": 6.3, "cubic_forces_at_classical_thermal_displacements_percent_of_harmonic": 20, "four_phonon_percent_of_heat_carrying_phonons_scattering": 20, "tunnelling_percent_of_conductivity": 28}, "structure": {"cell": {"a": 5.768, "b": 5.921, "c": 6.493, "alpha": 72.14, "beta": 67.89, "gamma": 63.08}, "sites": [["Ca", "2i", 0.0857, 0.1948, 0.1894], ["Ca", "2i", 0.3467, 0.5578, 0.2895], ["Mo", "2i", 0.3452, 0.0625, 0.6983], ["N", "2i", 0.0759, 0.3751, 0.7604], ["N", "2i", 0.3121, 0.8823, 0.4941], ["N", "2i", 0.4267, 0.8179, 0.9359]], "relaxed_in": "r²SCAN", "starting_structure": "a guess, made by putting other elements into another crystal's structure, and relaxing or resizing it with learned potentials"}, "ground_state": {"method": "r²SCAN", "program": "dft", "energy_above_hull_meV_per_atom": 68, "magnetic_order": "none"}, "notes_on_the_results": {"notes": ["The direction of the lowest principal value lies 14° from a.", "The conductivity would be 20% higher without four-phonon scattering, and unchanged in the relaxation-time approximation.", "Our own correction for the longest sound waves, which phono3py's mesh samples poorly, gives 10% of the conductivity.", "The grains' walls are taken to scatter every phonon. The conductivity in grains includes 0.58 W/(m K) of tunnelling, which was calculated again with the walls' scattering added to the modes' widths. The values by axis within one grain include tunnelling.", "Tunnelling isn't calculated again for the mean values without four-phonon scattering and with one isotope of each element, but is held at 0.58 W/(m K).", "By the fitted force constants, the lowest optical mode at Γ is 115 cm⁻¹, with 42% of its kinetic energy on Mo, 32% on N (20% on N3 and 10% on N1) and 26% on Ca (18% on Ca1); and the lowest mode of the waves that double the cell, at q = (1/2, 1/2, 0), is 50 cm⁻¹, moving the atoms mostly along c, with 42% of its kinetic energy on Mo, 32% on N (21% on N1) and 26% on Ca (13% on Ca2 and 13% on Ca1). A mode can be low because its atoms are heavy, so these shares needn't show which atom is held most loosely.", "At 600 K its phonons are strongly damped. Heat then also shifts their frequencies, which is left out, and can change the value by a third or more.", "A separate calculation of its harmonic spectrum, by frozen waves, found no imaginary mode at its own wavevectors.", "The remaining notes are on the crystal's structure and ground state.", "Learned potentials relaxed some other structures of this formula and put them higher, and DFT didn't calculate them, so one may still be lower."]}, "run_times": {"this_property": ["Drawing of randomly displaced supercells: 2 s on 4 vCPUs (Intel Xeon).", "r²SCAN single point, 118 runs: from 5 s (48 atoms, 9 k-points) to 55 s (60 atoms, 3×3×3 k-mesh) on 16 vCPUs, summing to 20 min.", "r²SCAN single point, 28 runs (36 atoms): from 24 s (9 k-points) to 67 s (12 k-points) on 4 vCPUs (Intel Xeon), summing to 15 min.", "r²SCAN DFPT permittivity and Born charges with their ground state (12 atoms, 144 k-points, further k-points of its own for the field's response): 32 s on 16 vCPUs (AMD EPYC).", "phono3py and FourPhonon, phonon Boltzmann transport with three-phonon scattering and randomly sampled four-phonon processes, after a fit of force constants to given forces (12 atoms, 729 three-phonon q-points): 9.4 min on 16 vCPUs (AMD EPYC).", "Together these used 9.0 vCPU-hours."]}}